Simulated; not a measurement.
{"formula": "NaPtF5", "space_group": "C2/c", "property": "Bader charges", "method": {"name": "r²SCAN, with Bader's analysis of the density", "program": "our DFT code", "known_error": "In our tests on over 100 crystals, our DFT code's and VASP's mean charges of an element differed by 0.01 e in the median, and by about 0.3 e at most, in perchlorates, where our DFT code's match a calculation with all the electrons."}, "notes": ["Sites are numbered by element in the order of the structure's list, and are given only where an element's atoms differ by 0.05 e or more.", "A Bader charge is not an oxidation state: in a salt it's usually smaller, and in an alloy it also counts how the atoms share the space.", "Our own script averages the atoms' charges, and gives any maximum of the density on a bond between two like atoms of a non-metal or metalloid to those atoms.", "The values leave out spin–orbit coupling."], "caution": "The crystal's structure or ground state is in some doubt; see the notes after the results.", "values": {"mean_charges_e": {"Na": 0.92, "Pt": 2.07, "F": -0.6}, "charges_of_unlike_sites_e": {"F1": -0.53, "F2": -0.62, "F3": -0.61}, "mean_basin_volumes_Å3": {"Na": 8.3, "Pt": 12.6, "F": 15.9}}, "structure": {"cell": {"a": 8.796, "b": 6.696, "c": 7.392, "beta": 112.22}, "sites": [["Na", "4e", 0, 0.4769, 0.25], ["Pt", "4a", 0, 0, 0], ["F", "4e", 0, 0.1018, 0.25], ["F", "8f", 0.0429, 0.2799, 0.974], ["F", "8f", 0.2301, 0.0617, 0.6277]], "relaxed_in": "r²SCAN", "starting_structure": "a calculated one from the Alexandria database"}, "ground_state": {"method": "r²SCAN", "program": "our DFT code", "energy_above_hull_meV_per_atom": 39, "magnetic_order": "none"}, "notes_on_the_results": {"notes": ["The remaining notes are on the crystal's structure and ground state.", "In our tests on compounds of Rh, Ir, Pd, Pt or Au with oxygen or a halogen, so narrow a gap in r²SCAN was typically 45 to 65% narrower than HSE06's, which may itself be too wide."]}, "run_times": {"this_property": ["Our DFT code, r²SCAN single point with Bader charges (14 atoms, 192 k-points): 20 s on 4 vCPUs (Intel Xeon)."]}}